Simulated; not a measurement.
{"case": "Tl in place of Ge or Si at the interface of Si₀.₇₅Ge₀.₂₅ on Si(110)", "method": "The results below are calculated by density functional theory, and not measured. Each follows the name of its functional. The learned potential PET-MAD relaxed 206 starting structures. From its lowest and displacements of the best, r²SCAN in our DFT code (PAW, 500 eV, Gaussian smearing of 0.1 eV) relaxed 29 to 0.02 eV/Å on a shifted 3×3 k-mesh, and gave the listed sites' values on 7×7. The cell keeps the clean superlattice's size. HSE06, also in our DFT code, ran on the whole cell at r²SCAN's structures. Its value is its difference from r²SCAN on 3×3, added to r²SCAN's. Taking that on 2×2 instead moves the energies and shifts that are given by up to 0.01 eV. Band edges are the bulk crystal's in the same functional, placed in the cell by the potential at its atoms. For the lower density, only each region's lowest site, and any undistorted rival of a distorted one, were relaxed again by r²SCAN in a wider cell, with spin where they had it and values on 3×4. The meshes leave a change of under about 0.03 eV between the densities unresolved. A site has spin only where a moment is given. Nothing has spin–orbit coupling.", "check_against_measurements": "Eight partition energies, of B, P and As between Si or Ge and SiGe and of Be and Zn at junctions on GaAs and InP, were compared with values worked out from measured concentrations, after scaling to the measured alloy where that differed. r²SCAN had the preferred side right in all eight and missed them by 0.05 eV (root mean square), and HSE06 by 0.07 eV, against 0.12 eV for guessing no preference. Arsenic was tested only against Ge, and the values on Si are means over two ordered alloys, of which that with 25% Ge gave P no preference. No measurement tested the segregation energies to the interface itself, the shifts, the offsets, any interstitial, any other dopant or host, or any other sort of junction.", "numerical_checks": "In 13 cases at such junctions, r²SCAN single points in VASP came within 0.02 eV of our DFT code's for one segregation energy each and any shift, and a finer k-mesh moved those by up to 0.02 eV. A longer search found no lower site for that energy. In eight more, with Li, Na, Cu, Br, Tl, Pb, Sc and Cd, r²SCAN in VASP came within 0.03 eV.", "limits": "This is one ordered interface at 0 K, with one dopant atom in each cell. It has no steps, dislocations, vacancies, clusters or second phases, which can dominate a real sample, and nothing tests whether so much of the dopant would dissolve.", "interface": "Calculated figures here are r²SCAN's, unless another method is named. The cell is a coherent (110) superlattice of 27 Å of Si and 27 Å of Si₀.₇₅Ge₀.₂₅, in the diamond structure, at r²SCAN's lattice constant of Si (a = 5.444 Å). The Si₀.₇₅Ge₀.₂₅ is compressed by 0.9% in the plane. The Si₀.₇₅Ge₀.₂₅ is an ordered stand-in for the random alloy, in which every atom has one Ge and three Si neighbours. The atoms and the period were relaxed in r²SCAN from the ideal lattice's sites. No intermixed or stepped interface was tried, and there are no dislocations.", "definitions": "The segregation energy is that of the cell with Tl on the lowest site found at the interface, less that with it on the lowest found in one side's interior, both in place of Ge or Si. It is negative where the dopant prefers the interface, which reaches from about 5.0 Å under the boundary to 3.9 Å over it. The boundary is the height at which Si, below, meets Si₀.₇₅Ge₀.₂₅. The energies in sites count from that lowest site at the interface. Every cell is neutral and has one dopant, so in an interior too the dopants form a sheet. Its carriers can pass to the other side, 1 to 2 nm away, so that reference isn't a bulk crystal's at a set Fermi level. The shift is the rise that the dopant gives to the bands of Si₀.₇₅Ge₀.₂₅ against those of Si, from the electrostatic potential at each side's deep atoms, followed along its slope to the boundary. Only one of the cell's two interfaces is doped. An offset is the edge of Si₀.₇₅Ge₀.₂₅ less that of Si. Tl was also tried as an interstitial, with DFT only where the potential put that near the lowest. Sites that replace different atoms are compared at the chemical potentials that the crystals Si and Si₃Ge set.", "warnings": ["The alloy is one ordered arrangement. In r²SCAN two such alloys on Si departed from a steady trend with Ge by about 0.1 eV in the conduction offset and 0.06 eV in donors' energies, so smaller values needn't have a random alloy's sign."], "dopant_density_in_1e14_per_cm2": 1.19, "segregation_energy_eV": {"from the interior of Si": {"r2SCAN": -0.09, "HSE06": -0.12}, "from the interior of Si₀.₇₅Ge₀.₂₅": {"r2SCAN": 0.02, "HSE06": 0.03}}, "band_offset_shift_eV": {"r2SCAN": null, "HSE06": null}, "lowest_site_at_the_interface": {"relaxed_in": "r2SCAN", "place": "the first atomic layer of Si₀.₇₅Ge₀.₂₅", "sort": "in place of Si", "height_over_the_boundary_A": 1.0, "neighbours": "3 Si at 2.52 to 2.55 Å and 1 Ge at 2.63 Å", "replaces_atom": 115}, "partition_energy_eV": {"inside Si₀.₇₅Ge₀.₂₅ less inside Si": {"r2SCAN": -0.11, "HSE06": -0.15}}, "band_offsets_eV": {"r2SCAN": {"clean": {"valence": 0.18, "conduction": -0.09}}, "HSE06": {"clean": {"valence": 0.2, "conduction": -0.09}}}, "at_a_lower_density_in_r2SCAN": {"dopant_density_in_1e14_per_cm2": 0.6, "segregation_energy_eV": {"from the interior of Si": -0.09, "from the interior of Si₀.₇₅Ge₀.₂₅": 0.02}, "band_offset_shift_eV": null, "neighbours_at_the_interface": "3 Si at 2.52 to 2.53 Å and 1 Ge at 2.60 Å"}, "sites": [{"relaxed_in": "r2SCAN", "place": "the interior of Si", "sort": "in place of Si", "height_over_the_boundary_A": -14.4, "neighbours": "4 Si at 2.54 to 2.57 Å", "replaces_atom": 49, "counts_as_the_interface": false, "energy_eV": {"r2SCAN": 0.09, "HSE06": 0.12}}, {"relaxed_in": "r2SCAN", "place": "the fifth atomic layer of Si", "sort": "in place of Si", "height_over_the_boundary_A": -8.7, "neighbours": "4 Si at 2.54 to 2.56 Å", "replaces_atom": 73, "counts_as_the_interface": false, "energy_eV": {"r2SCAN": 0.09}}, {"relaxed_in": "r2SCAN", "place": "the third atomic layer of Si", "sort": "in place of Si", "height_over_the_boundary_A": -4.8, "neighbours": "4 Si at 2.54 to 2.57 Å", "replaces_atom": 91, "counts_as_the_interface": true, "energy_eV": {"r2SCAN": 0.06}, "band_offset_shift_eV": {"r2SCAN": null}}, {"relaxed_in": "r2SCAN", "place": "the first atomic layer of Si", "sort": "in place of Si", "height_over_the_boundary_A": -1.0, "neighbours": "3 Si at 2.53 to 2.55 Å and 1 Ge at 2.59 Å", "replaces_atom": 105, "counts_as_the_interface": true, "energy_eV": {"r2SCAN": 0.03}, "band_offset_shift_eV": {"r2SCAN": null}}, {"relaxed_in": "r2SCAN", "place": "the first atomic layer of Si₀.₇₅Ge₀.₂₅", "sort": "in place of Si", "height_over_the_boundary_A": 1.0, "neighbours": "3 Si at 2.52 to 2.55 Å and 1 Ge at 2.63 Å", "replaces_atom": 115, "counts_as_the_interface": true, "energy_eV": {"r2SCAN": 0.0, "HSE06": 0.0}, "band_offset_shift_eV": {"r2SCAN": null, "HSE06": null}}, {"relaxed_in": "r2SCAN", "place": "the second atomic layer of Si₀.₇₅Ge₀.₂₅", "sort": "in place of Si", "height_over_the_boundary_A": 2.9, "neighbours": "3 Si at 2.53 to 2.56 Å and 1 Ge at 2.58 Å", "replaces_atom": 121, "counts_as_the_interface": true, "energy_eV": {"r2SCAN": 0.0, "HSE06": 0.0}, "band_offset_shift_eV": {"r2SCAN": null, "HSE06": null}}, {"relaxed_in": "r2SCAN", "place": "the second atomic layer of Si₀.₇₅Ge₀.₂₅", "sort": "in place of Ge", "height_over_the_boundary_A": 3.0, "neighbours": "3 Si at 2.53 to 2.55 Å and 1 Ge at 2.58 Å", "replaces_atom": 125, "counts_as_the_interface": true, "energy_eV": {"r2SCAN": 0.03}, "band_offset_shift_eV": {"r2SCAN": null}}, {"relaxed_in": "r2SCAN", "place": "the interior of Si₀.₇₅Ge₀.₂₅", "sort": "in place of Si", "height_over_the_boundary_A": 12.7, "neighbours": "3 Si at 2.53 to 2.54 Å and 1 Ge at 2.62 Å", "replaces_atom": 163, "counts_as_the_interface": false, "energy_eV": {"r2SCAN": -0.02, "HSE06": -0.03}}, {"relaxed_in": "r2SCAN", "place": "the interior of Si₀.₇₅Ge₀.₂₅", "sort": "in place of Si", "height_over_the_boundary_A": 12.7, "neighbours": "3 Si at 2.52 to 2.55 Å and 1 Ge at 2.58 Å", "replaces_atom": 161, "counts_as_the_interface": false, "energy_eV": {"r2SCAN": 0.01}}], "change_in_an_electrons_potential_energy": {"about": "In r²SCAN, with the dopant on that lowest site: the median over the other atoms in slices of 4 Å, against the deep atoms of Si.", "height_over_the_boundary_A": [-25, -21, -17, -13, -10, -6, -2, 2, 6, 10, 14, 18, 21, 25], "eV": [-0.04, -0.03, -0.01, 0.0, 0.02, 0.04, 0.07, 0.03, 0.0, -0.03, -0.05, -0.05, -0.05, -0.05]}, "why_null": ["For r²SCAN's shift, HSE06's shift, the lower density's shift and a shift in sites: the doped cell has a partly filled band or bent bands, so that the shift depends on where it's read."], "structures": {"about": "Cartesian positions in Å, both relaxed in r²SCAN. The doped one has the lowest site at the interface, and began from PET-MAD's relaxed structure. Atoms count from 1.", "cell": [[9.4299, 0.0, 0.0], [3.1433, 8.8906, 0.0], [0.0, 0.0, 54.2579]], "boundary_z": 26.69, "clean": ["Si -0.015 0.019 0.723", "Si 6.272 4.464 0.723", "Si 7.082 6.674 0.694", "Si 0.796 2.229 0.694", "Si 7.061 -0.008 0.693", "Si 3.918 4.437 0.693", "Si 3.150 2.212 0.707", "Si 9.436 6.657 0.707", "Si 3.925 7.783 2.631", "Si 7.069 3.338 2.630", "Si 6.284 7.782 2.619", "Si 9.428 3.337 2.619", "Si 6.284 1.113 2.619", "Si 3.141 5.558 2.619", "Si 3.930 1.110 2.634", "Si 10.217 5.555 2.634", "Si 3.139 2.227 4.552", "Si 9.427 6.672 4.551", "Si 7.069 6.668 4.545", "Si 0.782 2.223 4.546", "Si 7.073 0.002 4.546", "Si 3.929 4.448 4.546", "Si 0.000 0.000 4.557", "Si 6.286 4.445 4.557", "Si 3.926 1.113 6.475", "Si 10.213 5.559 6.475", "Si 6.285 7.780 6.472", "Si 9.428 3.336 6.473", "Si 3.928 7.780 6.479", "Si 7.071 3.335 6.480", "Si 6.285 1.113 6.472", "Si 3.141 5.558 6.472", "Si -0.002 0.001 8.402", "Si 6.284 4.447 8.402", "Si 7.071 6.669 8.398", "Si 0.784 2.224 8.399", "Si 7.070 0.001 8.398", "Si 3.926 4.446 8.398", "Si 3.141 2.224 8.400", "Si 9.428 6.669 8.401", "Si 3.927 7.781 10.326", "Si 7.070 3.336 10.326", "Si 6.285 7.781 10.324", "Si 9.428 3.336 10.324", "Si 6.285 1.113 10.324", "Si 3.142 5.558 10.324", "Si 3.928 1.112 10.325", "Si 10.214 5.558 10.325", "Si 3.141 2.223 12.250", "Si 9.428 6.669 12.249", "Si 7.070 6.669 12.249", "Si 0.784 2.224 12.249", "Si 7.070 0.001 12.249", "Si 3.927 4.446 12.249", "Si -0.002 0.001 12.250", "Si 6.284 4.446 12.251", "Si 3.927 1.113 14.175", "Si 10.214 5.558 14.175", "Si 6.285 7.781 14.175", "Si 9.428 3.335 14.175", "Si 3.928 7.780 14.174", "Si 7.071 3.335 14.174", "Si 6.285 1.112 14.175", "Si 3.142 5.558 14.175", "Si -0.001 0.001 16.098", "Si 6.285 4.446 16.099", "Si 7.071 6.669 16.100", "Si 0.784 2.223 16.100", "Si 7.071 0.001 16.101", "Si 3.927 4.447 16.100", "Si 3.142 2.224 16.099", "Si 9.428 6.669 16.100", "Si 3.928 7.780 18.023", "Si 7.071 3.335 18.023", "Si 6.285 7.780 18.025", "Si 9.429 3.335 18.026", "Si 6.285 1.112 18.026", "Si 3.142 5.557 18.027", "Si 3.927 1.113 18.024", "Si 10.214 5.557 18.024", "Si 3.142 2.222 19.949", "Si 9.429 6.668 19.949", "Si 7.071 6.670 19.952", "Si 0.785 2.224 19.952", "Si 7.071 0.000 19.952", "Si 3.929 4.445 19.952", "Si -0.001 0.002 19.945", "Si 6.285 4.447 19.945", "Si 3.930 1.110 21.873", "Si 10.217 5.555 21.873", "Si 6.284 7.779 21.879", "Si 9.427 3.334 21.879", "Si 3.926 7.782 21.868", "Si 7.070 3.336 21.867", "Si 6.287 1.113 21.878", "Si 3.144 5.558 21.877", "Si 0.000 -0.002 23.793", "Si 6.287 4.443 23.793", "Si 7.073 6.667 23.804", "Si 0.787 2.222 23.804", "Si 7.071 0.000 23.804", "Si 3.929 4.446 23.805", "Si 3.141 2.227 23.791", "Si 9.427 6.672 23.791", "Si 3.941 7.763 25.700", "Si 7.084 3.317 25.700", "Si 6.295 7.789 25.729", "Si 9.438 3.343 25.729", "Si 6.274 1.107 25.730", "Si 3.131 5.552 25.730", "Si 3.920 1.123 25.716", "Si 10.207 5.568 25.717", "Si 3.149 2.214 27.658", "Si 9.435 6.659 27.658", "Si 7.085 6.703 27.667", "Si 0.799 2.258 27.667", "Si 7.035 -0.001 27.667", "Si 3.892 4.444 27.667", "Ge -0.014 0.020 27.631", "Ge 6.273 4.465 27.631", "Si 3.937 1.100 29.586", "Si 10.224 5.545 29.586", "Si 6.313 7.774 29.617", "Si 9.456 3.328 29.617", "Ge 3.931 7.776 29.623", "Ge 7.075 3.331 29.623", "Si 6.283 1.084 29.617", "Si 3.139 5.530 29.617", "Si -0.003 0.005 31.581", "Si 6.283 4.451 31.580", "Si 7.046 6.670 31.565", "Si 0.760 2.225 31.566", "Si 7.080 0.026 31.566", "Si 3.936 4.472 31.566", "Ge 3.138 2.232 31.533", "Ge 9.424 6.676 31.532", "Si 3.937 7.769 33.492", "Si 7.080 3.324 33.492", "Si 6.283 7.753 33.515", "Si 9.427 3.308 33.515", "Si 6.313 1.106 33.515", "Si 3.169 5.551 33.515", "Ge 3.934 1.104 33.529", "Ge 10.220 5.550 33.529", "Si 3.139 2.230 35.480", "Si 9.425 6.675 35.481", "Si 7.078 6.693 35.465", "Si 0.792 2.247 35.465", "Si 7.047 0.003 35.465", "Si 3.904 4.448 35.465", "Ge -0.004 0.006 35.440", "Ge 6.283 4.451 35.440", "Si 3.936 1.102 37.393", "Si 10.223 5.547 37.392", "Si 6.312 7.774 37.415", "Si 9.456 3.329 37.414", "Ge 3.933 7.771 37.436", "Ge 7.078 3.326 37.435", "Si 6.283 1.085 37.415", "Si 3.140 5.530 37.415", "Si -0.006 0.008 39.385", "Si 6.281 4.453 39.384", "Si 7.047 6.672 39.365", "Si 0.760 2.227 39.365", "Si 7.077 0.024 39.365", "Si 3.934 4.470 39.365", "Ge 3.139 2.228 39.342", "Ge 9.425 6.673 39.341", "Si 3.935 7.770 41.296", "Si 7.079 3.325 41.295", "Si 6.282 7.753 41.316", "Si 9.426 3.308 41.316", "Si 6.312 1.106 41.315", "Si 3.169 5.552 41.315", "Ge 3.934 1.104 41.338", "Ge 10.220 5.550 41.338", "Si 3.136 2.231 43.287", "Si 9.423 6.676 43.287", "Si 7.076 6.692 43.266", "Si 0.789 2.247 43.266", "Si 7.046 0.004 43.266", "Si 3.903 4.450 43.265", "Ge -0.005 0.005 43.245", "Ge 6.281 4.450 43.244", "Si 3.934 1.103 45.199", "Si 10.221 5.549 45.199", "Si 6.313 7.775 45.215", "Si 9.456 3.330 45.215", "Ge 3.934 7.772 45.240", "Ge 7.077 3.327 45.240", "Si 6.281 1.086 45.216", "Si 3.138 5.531 45.215", "Si -0.008 0.010 47.188", "Si 6.279 4.455 47.188", "Si 7.047 6.672 47.166", "Si 0.760 2.227 47.166", "Si 7.076 0.025 47.165", "Si 3.932 4.470 47.165", "Ge 3.139 2.228 47.151", "Ge 9.426 6.673 47.151", "Si 3.932 7.773 49.100", "Si 7.076 3.328 49.100", "Si 6.279 7.753 49.114", "Si 9.423 3.308 49.114", "Si 6.313 1.108 49.114", "Si 3.170 5.553 49.114", "Ge 3.935 1.102 49.148", "Ge 10.222 5.549 49.149", "Si 3.134 2.234 51.095", "Si 9.420 6.680 51.095", "Si 7.074 6.695 51.063", "Si 0.788 2.250 51.063", "Si 7.045 0.005 51.064", "Si 3.902 4.451 51.064", "Ge -0.003 0.003 51.057", "Ge 6.283 4.449 51.057", "Si 3.921 1.121 53.023", "Si 10.208 5.566 53.023", "Si 6.323 7.781 53.014", "Si 9.467 3.336 53.014", "Ge 3.941 7.761 53.052", "Ge 7.085 3.316 53.051", "Si 6.271 1.078 53.013", "Si 3.128 5.523 53.013"], "doped": ["Si -0.005 0.026 0.713", "Si 6.282 4.471 0.713", "Si 7.092 6.681 0.684", "Si 0.805 2.235 0.684", "Si 7.072 -0.001 0.684", "Si 3.928 4.444 0.684", "Si 3.158 2.221 0.698", "Si 9.445 6.666 0.698", "Si 3.935 7.789 2.617", "Si 7.078 3.344 2.617", "Si 6.293 7.789 2.606", "Si 9.436 3.343 2.606", "Si 6.292 1.120 2.606", "Si 3.149 5.566 2.606", "Si 3.939 1.115 2.619", "Si 10.225 5.560 2.619", "Si 3.148 2.232 4.534", "Si 9.435 6.678 4.534", "Si 7.078 6.673 4.528", "Si 0.791 2.228 4.529", "Si 7.081 0.008 4.529", "Si 3.938 4.453 4.529", "Si 0.007 0.006 4.540", "Si 6.294 4.451 4.540", "Si 3.935 1.118 6.454", "Si 10.222 5.563 6.454", "Si 6.293 7.786 6.451", "Si 9.436 3.341 6.453", "Si 3.936 7.784 6.459", "Si 7.080 3.339 6.459", "Si 6.292 1.118 6.452", "Si 3.149 5.563 6.452", "Si 0.005 0.006 8.378", "Si 6.292 4.452 8.379", "Si 7.080 6.673 8.373", "Si 0.793 2.228 8.375", "Si 7.079 0.005 8.375", "Si 3.936 4.450 8.375", "Si 3.149 2.228 8.377", "Si 9.436 6.673 8.377", "Si 3.936 7.784 10.299", "Si 7.079 3.338 10.299", "Si 6.292 7.785 10.294", "Si 9.436 3.339 10.298", "Si 6.292 1.116 10.297", "Si 3.149 5.562 10.297", "Si 3.936 1.115 10.298", "Si 10.223 5.561 10.298", "Si 3.149 2.227 12.219", "Si 9.436 6.672 12.220", "Si 7.079 6.671 12.214", "Si 0.792 2.226 12.220", "Si 7.078 0.003 12.219", "Si 3.936 4.449 12.219", "Si 0.005 0.005 12.220", "Si 6.292 4.449 12.220", "Si 3.935 1.114 14.141", "Si 10.222 5.559 14.142", "Si 6.292 7.783 14.134", "Si 9.435 3.337 14.143", "Si 3.935 7.782 14.140", "Si 7.079 3.336 14.141", "Si 6.291 1.115 14.141", "Si 3.149 5.561 14.141", "Si 0.004 0.003 16.062", "Si 6.292 4.447 16.062", "Si 7.079 6.669 16.052", "Si 0.791 2.225 16.066", "Si 7.078 0.001 16.063", "Si 3.935 4.447 16.063", "Si 3.148 2.226 16.063", "Si 9.435 6.670 16.064", "Si 3.934 7.780 17.982", "Si 7.077 3.333 17.984", "Si 6.291 7.782 17.968", "Si 9.434 3.338 17.989", "Si 6.291 1.111 17.986", "Si 3.149 5.558 17.987", "Si 3.935 1.113 17.984", "Si 10.223 5.558 17.987", "Si 3.146 2.225 19.906", "Si 9.436 6.666 19.911", "Si 7.079 6.667 19.882", "Si 0.792 2.223 19.910", "Si 7.076 -0.001 19.911", "Si 3.936 4.447 19.911", "Si 0.003 0.004 19.902", "Si 6.293 4.446 19.905", "Si 3.927 1.110 21.828", "Si 10.224 5.549 21.835", "Si 6.294 7.773 21.797", "Si 9.439 3.328 21.840", "Si 3.935 7.788 21.824", "Si 7.085 3.331 21.826", "Si 6.279 1.115 21.829", "Si 3.152 5.569 21.831", "Si -0.025 0.006 23.739", "Si 6.311 4.435 23.752", "Si 7.078 6.669 23.715", "Si 0.795 2.220 23.771", "Si 7.058 -0.015 23.742", "Si 3.961 4.453 23.743", "Si 3.152 2.252 23.740", "Si 9.434 6.658 23.757", "Si 3.913 7.781 25.638", "Si 7.096 3.270 25.655", "Si 6.239 7.854 25.541", "Si 9.455 3.334 25.706", "Si 6.280 1.060 25.688", "Si 3.183 5.536 25.679", "Si 3.923 1.149 25.662", "Si 10.267 5.549 25.670", "Si 3.157 2.190 27.646", "Si 9.648 6.616 27.647", "Tl 7.103 6.775 27.665", "Si 0.814 2.264 27.656", "Si 7.067 -0.004 27.656", "Si 3.894 4.433 27.654", "Ge 0.025 0.021 27.618", "Ge 6.253 4.291 27.611", "Si 3.942 1.138 29.623", "Si 10.293 5.533 29.608", "Si 6.267 7.850 29.790", "Si 9.479 3.325 29.617", "Ge 3.907 7.800 29.658", "Ge 7.092 3.300 29.640", "Si 6.292 1.047 29.633", "Si 3.202 5.518 29.643", "Si -0.019 0.022 31.612", "Si 6.316 4.453 31.598", "Si 7.059 6.684 31.641", "Si 0.775 2.234 31.578", "Si 7.074 0.024 31.603", "Si 3.979 4.495 31.607", "Ge 3.155 2.273 31.565", "Ge 9.440 6.673 31.541", "Si 3.953 7.788 33.517", "Si 7.103 3.330 33.513", "Si 6.301 7.759 33.580", "Si 9.447 3.314 33.532", "Si 6.313 1.119 33.541", "Si 3.186 5.575 33.542", "Ge 3.939 1.117 33.552", "Ge 10.237 5.556 33.544", "Si 3.152 2.243 35.504", "Si 9.442 6.684 35.499", "Si 7.095 6.703 35.517", "Si 0.808 2.260 35.485", "Si 7.060 0.013 35.484", "Si 3.921 4.461 35.485", "Ge 0.008 0.023 35.463", "Ge 6.299 4.463 35.458", "Si 3.951 1.114 37.414", "Si 10.240 5.558 37.410", "Si 6.327 7.787 37.454", "Si 9.469 3.343 37.431", "Ge 3.949 7.783 37.454", "Ge 7.092 3.336 37.452", "Si 6.297 1.095 37.434", "Si 3.156 5.542 37.434", "Si 0.009 0.020 39.401", "Si 6.296 4.464 39.400", "Si 7.063 6.681 39.394", "Si 0.775 2.237 39.379", "Si 7.093 0.036 39.382", "Si 3.950 4.482 39.382", "Ge 3.153 2.243 39.359", "Ge 9.440 6.686 39.358", "Si 3.950 7.782 41.310", "Si 7.093 3.335 41.309", "Si 6.296 7.765 41.336", "Si 9.440 3.319 41.327", "Si 6.326 1.118 41.329", "Si 3.183 5.564 41.329", "Ge 3.949 1.115 41.351", "Ge 10.236 5.559 41.350", "Si 3.151 2.242 43.297", "Si 9.438 6.687 43.297", "Si 7.092 6.703 43.281", "Si 0.805 2.258 43.275", "Si 7.060 0.014 43.276", "Si 3.918 4.460 43.276", "Ge 0.008 0.019 43.255", "Ge 6.295 4.463 43.255", "Si 3.947 1.114 45.207", "Si 10.234 5.559 45.206", "Si 6.325 7.787 45.226", "Si 9.468 3.341 45.222", "Ge 3.948 7.781 45.247", "Ge 7.091 3.336 45.246", "Si 6.294 1.096 45.222", "Si 3.151 5.542 45.222", "Si 0.005 0.020 47.191", "Si 6.292 4.465 47.191", "Si 7.059 6.682 47.171", "Si 0.772 2.237 47.169", "Si 7.089 0.035 47.169", "Si 3.946 4.480 47.169", "Ge 3.150 2.240 47.155", "Ge 9.437 6.685 47.155", "Si 3.944 7.783 49.101", "Si 7.087 3.338 49.101", "Si 6.290 7.763 49.116", "Si 9.433 3.317 49.115", "Si 6.324 1.119 49.115", "Si 3.181 5.564 49.115", "Ge 3.947 1.111 49.148", "Ge 10.233 5.556 49.148", "Si 3.145 2.243 51.092", "Si 9.431 6.688 51.091", "Si 7.087 6.703 51.061", "Si 0.800 2.258 51.060", "Si 7.056 0.013 51.061", "Si 3.912 4.459 51.061", "Ge 0.006 0.014 51.054", "Ge 6.293 4.459 51.054", "Si 3.931 1.129 53.017", "Si 10.218 5.574 53.017", "Si 6.332 7.790 53.007", "Si 9.476 3.345 53.007", "Ge 3.952 7.768 53.044", "Ge 7.095 3.322 53.044", "Si 6.281 1.086 53.007", "Si 3.137 5.531 53.007"]}, "run_times": ["r²SCAN relaxation in our DFT code, 30 runs (224 atoms): 134 to 515 s each on 16 vCPUs (AMD EPYC, Intel Xeon).", "search of the dopant's sites with the learned potential PET-MAD (224 atoms): 495 s on 16 vCPUs (Intel Xeon).", "r²SCAN single point in our DFT code, 12 runs (2 to 224 atoms): 4 to 138 s each on 16 vCPUs (AMD EPYC).", "run in our DFT code that needed a larger machine, 9 runs (224 atoms): 280 to 362 s each on 16 vCPUs (AMD EPYC).", "r²SCAN single point in our DFT code, 23 runs (224 to 448 atoms): 163 to 694 s each on 32 vCPUs (AMD EPYC).", "HSE06 single point in our DFT code, 5 runs (224 atoms): 229 to 514 s each on 60 vCPUs (Intel Xeon).", "HSE06 single point in our DFT code, 5 runs (224 atoms): 100 to 149 s each on 32 vCPUs (AMD EPYC).", "r²SCAN relaxation in our DFT code, 4 runs (448 atoms): 118 to 346 s each on 32 vCPUs (AMD EPYC).", "r²SCAN band edges of a bulk crystal in our DFT code, 4 runs (2 to 8 atoms): 4 to 16 s each on 16 vCPUs (AMD EPYC).", "HSE06 band edges of a bulk crystal in our DFT code, 2 runs (2 to 8 atoms): 6 to 18 s each on 16 vCPUs (AMD EPYC)."]}